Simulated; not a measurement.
{"material": "amorphous LaYO₃ on 4H-SiC", "family": "amorphous insulators on GaN and silicon carbide", "design": {"channel": "4H-SiC", "host": "Y", "guest": "La", "share": 0.5, "nitrogen": 0}, "what": "one periodic stack of amorphous LaYO₃ and 4H-SiC(0001), with two interfaces", "formula": "La18Y18C120H24O66Si120", "method": "Quenched from the melt with the learned potential PET-MAD, and partly relaxed in r²SCAN with the channel's inner planes held. The barriers use this stack's line-up, HSE06 edges for the channel, and dielectric-dependent PBE0 edges for the vibrating glass. The channel is two mirrored halves, whose backs are capped with hydrogen and face each other across a gap.", "check_against_measurements": {"summary": "Barriers for holes were compared with 18 photoemission values from three groups, mostly of simple oxides on GaN. A change of insulator within one group's values was 0.63 eV off, against 1.03 eV for predicting no change, but among the metal oxides alone it was hardly better than predicting no change. Barriers for electrons failed the same check (1.6 eV off, no better than no change), and oxynitrides, the interface's own dipole and the other properties are unchecked.", "properties": {"barrier for holes": {"bar": "missed, with an error in a change of 0.63 eV, where 0.5 was allowed and predicting no change gives 1.03", "least_change_taken_as_resolved": "0.65 eV"}}, "failed": {"barrier for electrons": "an error in a change of 1.63 eV, against a bar of 0.50 and 1.60 for predicting no change"}}, "known_limit": "Against 12 measured cases on GaN and SiC, ten of this method's conduction edges were within about 0.8 eV, as often high as low. MgO's was about 3 eV too low, and that of an oxide of Al and Ti 1.5 eV too high. So a change in the barrier for electrons between insulators was no better than predicting none.", "caveats": ["By our own rule, a cell is partly crystallised if its cations' strongest Bragg peak is over half a perfect crystal's. Glassy ones have 0.15 to 0.4 of it, and some lie between.", "The hybrid's gaps of these glasses can miss those of real films by about 2 eV either way. Silica's is 9.9 eV against a measured 8.9 (Afanas'ev and Stesmans, 2000), and MgO's barriers on GaN are 2.3 eV for holes and 0.1 for electrons, against a measured 1.2 and 2.8 (Supardan and colleagues, 2019)."], "caution": "Some of these results are doubtful; see the notes after them.", "quench_ps": 13.8, "partly_crystallised": false, "strongest_bragg_peak_of_the_cations": 0.483, "barriers_ev": {"electrons": -0.237, "holes": 2.486}, "r2scan_gap_at_one_k_point_ev": 1.159, "largest_force_left_ev_angstrom": 0.278, "structure_from_learned_potential": {"lattice_angstrom": [[9.228, 5.328, 0.0], [-9.228, 5.328, 0.0], [0.0, 0.0, 46.195]], "sites_fractional": [["Si", 0.002, 0.5078, 0.5937], ["Si", 0.1669, 0.8372, 0.5929], ["Si", 0.9946, 0.9999, 0.594], ["Si", 0.1653, 0.3394, 0.5943], ["Si", 0.3351, 0.6758, 0.5933], ["Si", 0.3306, 0.1667, 0.5943], ["Si", 0.4982, 0.5022, 0.5851], ["Si", 0.6647, 0.8378, 0.5938], ["Si", 0.5036, 0.0044, 0.5932], ["Si", 0.6668, 0.3377, 0.5939], ["Si", 0.8353, 0.6698, 0.5939], ["Si", 0.8323, 0.172, 0.5947], ["C", 0.1675, 0.671, 0.5791], ["C", 0.3353, 0.0041, 0.5798], ["C", 0.1652, 0.17, 0.5808], ["C", 0.3321, 0.5044, 0.5796], ["C", 0.5014, 0.8377, 0.579], ["C", 0.4974, 0.334, 0.5799], ["C", 0.667, 0.67, 0.5801], ["C", 0.8308, 0.0035, 0.5801], ["C", 0.6674, 0.1717, 0.5796], ["C", 0.8332, 0.5036, 0.5797], ["C", 0.9989, 0.8359, 0.5795], ["C", 0.9998, 0.3379, 0.5804], ["Si", 0.1665, 0.6676, 0.5387], ["Si", 0.3335, 0.0005, 0.539], ["Si", 0.1658, 0.1667, 0.5395], ["Si", 0.3321, 0.5004, 0.538], ["Si", 0.5003, 0.8347, 0.5387], ["Si", 0.4994, 0.3323, 0.5381], ["Si", 0.6676, 0.668, 0.5381], ["Si", 0.8328, 0.0012, 0.5392], ["Si", 0.6673, 0.1675, 0.539], ["Si", 0.834, 0.5006, 0.539], ["Si", 1.0, 0.8336, 0.5389], ["Si", 0.9994, 0.3335, 0.5393], ["C", 0.1667, 0.5, 0.5252], ["C", 0.3333, 0.8333, 0.5252], ["C", 0.1667, 1.0, 0.5252], ["C", 0.3333, 0.3333, 0.5252], ["C", 0.5, 0.6667, 0.5252], ["C", 0.5, 0.1667, 0.5252], ["C", 0.6667, 0.5, 0.5252], ["C", 0.8333, 0.8333, 0.5252], ["C", 0.6667, 1.0, 0.5252], ["C", 0.8333, 0.3333, 0.5252], ["C", 0.0, 0.6667, 0.5252], ["C", 0.0, 0.1667, 0.5252], ["Si", 0.1667, 0.5, 0.4842], ["Si", 0.3333, 0.8333, 0.4842], ["Si", 0.1667, 1.0, 0.4842], ["Si", 0.3333, 0.3333, 0.4842], ["Si", 0.5, 0.6667, 0.4842], ["Si", 0.5, 0.1667, 0.4842], ["Si", 0.6667, 0.5, 0.4842], ["Si", 0.8333, 0.8333, 0.4842], ["Si", 0.6667, 1.0, 0.4842], ["Si", 0.8333, 0.3333, 0.4842], ["Si", 0.0, 0.6667, 0.4842], ["Si", 0.0, 0.1667, 0.4842], ["C", 0.1667, 0.6667, 0.4706], ["C", 0.3333, 0.0, 0.4706], ["C", 0.1667, 0.1667, 0.4706], ["C", 0.3333, 0.5, 0.4706], ["C", 0.5, 0.8333, 0.4706], ["C", 0.5, 0.3333, 0.4706], ["C", 0.6667, 0.6667, 0.4706], ["C", 0.8333, 0.0, 0.4706], ["C", 0.6667, 0.1667, 0.4706], ["C", 0.8333, 0.5, 0.4706], ["C", 0.0, 0.8333, 0.4706], ["C", 0.0, 0.3333, 0.4706], ["Si", 0.1667, 0.6667, 0.4297], ["Si", 0.3333, 0.0, 0.4297], ["Si", 0.1667, 0.1667, 0.4297], ["Si", 0.3333, 0.5, 0.4297], ["Si", 0.5, 0.8333, 0.4297], ["Si", 0.5, 0.3333, 0.4297], ["Si", 0.6667, 0.6667, 0.4297], ["Si", 0.8333, 0.0, 0.4297], ["Si", 0.6667, 0.1667, 0.4297], ["Si", 0.8333, 0.5, 0.4297], ["Si", 0.0, 0.8333, 0.4297], ["Si", 0.0, 0.3333, 0.4297], ["C", 1.0, 0.5, 0.4162], ["C", 0.1667, 0.8333, 0.4162], ["C", 0.0, 0.0, 0.4162], ["C", 0.1667, 0.3333, 0.4162], ["C", 0.3333, 0.6667, 0.4162], ["C", 0.3333, 0.1667, 0.4162], ["C", 0.5, 0.5, 0.4162], ["C", 0.6667, 0.8333, 0.4162], ["C", 0.5, 1.0, 0.4162], ["C", 0.6667, 0.3333, 0.4162], ["C", 0.8333, 0.6667, 0.4162], ["C", 0.8333, 0.1667, 0.4162], ["Si", 1.0, 0.5, 0.3752], ["Si", 0.1667, 0.8333, 0.3752], ["Si", 0.0, 0.0, 0.3752], ["Si", 0.1667, 0.3333, 0.3752], ["Si", 0.3333, 0.6667, 0.3752], ["Si", 0.3333, 0.1667, 0.3752], ["Si", 0.5, 0.5, 0.3752], ["Si", 0.6667, 0.8333, 0.3752], ["Si", 0.5, 1.0, 0.3752], ["Si", 0.6667, 0.3333, 0.3752], ["Si", 0.8333, 0.6667, 0.3752], ["Si", 0.8333, 0.1667, 0.3752], ["C", 0.1667, 0.6667, 0.3616], ["C", 0.3333, 0.0, 0.3616], ["C", 0.1667, 0.1667, 0.3616], ["C", 0.3333, 0.5, 0.3616], ["C", 0.5, 0.8333, 0.3616], ["C", 0.5, 0.3333, 0.3616], ["C", 0.6667, 0.6667, 0.3616], ["C", 0.8333, 0.0, 0.3616], ["C", 0.6667, 0.1667, 0.3616], ["C", 0.8333, 0.5, 0.3616], ["C", 0.0, 0.8333, 0.3616], ["C", 0.0, 0.3333, 0.3616], ["H", 0.1667, 0.6667, 0.3384], ["H", 0.3333, 0.0, 0.3384], ["H", 0.1667, 0.1667, 0.3384], ["H", 0.3333, 0.5, 0.3384], ["H", 0.5, 0.8333, 0.3384], ["H", 0.5, 0.3333, 0.3384], ["H", 0.6667, 0.6667, 0.3384], ["H", 0.8333, 0.0, 0.3384], ["H", 0.6667, 0.1667, 0.3384], ["H", 0.8333, 0.5, 0.3384], ["H", 0.0, 0.8333, 0.3384], ["H", 0.0, 0.3333, 0.3384], ["Si", 0.0088, 0.501, 0.0002], ["Si", 0.1679, 0.8283, 0.0019], ["Si", 0.9994, 0.9955, 0.9986], ["Si", 0.168, 0.3333, 0.9979], ["Si", 0.3406, 0.6722, 0.0003], ["Si", 0.3262, 0.1588, 0.9995], ["Si", 0.5014, 0.4981, 0.9973], ["Si", 0.668, 0.8339, 0.0002], ["Si", 0.498, 0.005, 0.0005], ["Si", 0.6704, 0.3333, 0.9987], ["Si", 0.8364, 0.6624, 0.0], ["Si", 0.83, 0.1646, 0.0], ["C", 0.1714, 0.6648, 0.0148], ["C", 0.331, 0.9986, 0.0146], ["C", 0.1641, 0.1653, 0.0126], ["C", 0.3358, 0.4998, 0.0119], ["C", 0.504, 0.8386, 0.0138], ["C", 0.4993, 0.33, 0.0114], ["C", 0.6673, 0.6642, 0.0124], ["C", 0.8351, 0.9995, 0.0131], ["C", 0.667, 0.1683, 0.0137], ["C", 0.837, 0.4972, 0.0132], ["C", 1.0, 0.8312, 0.0135], ["C", 0.001, 0.3307, 0.0129], ["Si", 0.1675, 0.6661, 0.055], ["Si", 0.333, 0.0001, 0.0549], ["Si", 0.1659, 0.1665, 0.0539], ["Si", 0.3338, 0.4996, 0.0537], ["Si", 0.5007, 0.8344, 0.0546], ["Si", 0.4999, 0.3329, 0.0536], ["Si", 0.6663, 0.6659, 0.0539], ["Si", 0.8339, 0.0, 0.0543], ["Si", 0.6668, 0.1673, 0.0545], ["Si", 0.8339, 0.4992, 0.0543], ["Si", 0.9997, 0.8333, 0.0545], ["Si", 0.0004, 0.3328, 0.0541], ["C", 0.1667, 0.5, 0.068], ["C", 0.3333, 0.8333, 0.068], ["C", 0.1667, 1.0, 0.068], ["C", 0.3333, 0.3333, 0.068], ["C", 0.5, 0.6667, 0.068], ["C", 0.5, 0.1667, 0.068], ["C", 0.6667, 0.5, 0.068], ["C", 0.8333, 0.8333, 0.068], ["C", 0.6667, 1.0, 0.068], ["C", 0.8333, 0.3333, 0.068], ["C", 0.0, 0.6667, 0.068], ["C", 0.0, 0.1667, 0.068], ["Si", 0.1667, 0.5, 0.109], ["Si", 0.3333, 0.8333, 0.109], ["Si", 0.1667, 1.0, 0.109], ["Si", 0.3333, 0.3333, 0.109], ["Si", 0.5, 0.6667, 0.109], ["Si", 0.5, 0.1667, 0.109], ["Si", 0.6667, 0.5, 0.109], ["Si", 0.8333, 0.8333, 0.109], ["Si", 0.6667, 1.0, 0.109], ["Si", 0.8333, 0.3333, 0.109], ["Si", 0.0, 0.6667, 0.109], ["Si", 0.0, 0.1667, 0.109], ["C", 0.1667, 0.6667, 0.1227], ["C", 0.3333, 0.0, 0.1227], ["C", 0.1667, 0.1667, 0.1227], ["C", 0.3333, 0.5, 0.1227], ["C", 0.5, 0.8333, 0.1227], ["C", 0.5, 0.3333, 0.1227], ["C", 0.6667, 0.6667, 0.1227], ["C", 0.8333, 0.0, 0.1227], ["C", 0.6667, 0.1667, 0.1227], ["C", 0.8333, 0.5, 0.1227], ["C", 0.0, 0.8333, 0.1227], ["C", 0.0, 0.3333, 0.1227], ["Si", 0.1667, 0.6667, 0.1635], ["Si", 0.3333, 0.0, 0.1635], ["Si", 0.1667, 0.1667, 0.1635], ["Si", 0.3333, 0.5, 0.1635], ["Si", 0.5, 0.8333, 0.1635], ["Si", 0.5, 0.3333, 0.1635], ["Si", 0.6667, 0.6667, 0.1635], ["Si", 0.8333, 0.0, 0.1635], ["Si", 0.6667, 0.1667, 0.1635], ["Si", 0.8333, 0.5, 0.1635], ["Si", 0.0, 0.8333, 0.1635], ["Si", 0.0, 0.3333, 0.1635], ["C", 1.0, 0.5, 0.177], ["C", 0.1667, 0.8333, 0.177], ["C", 0.0, 0.0, 0.177], ["C", 0.1667, 0.3333, 0.177], ["C", 0.3333, 0.6667, 0.177], ["C", 0.3333, 0.1667, 0.177], ["C", 0.5, 0.5, 0.177], ["C", 0.6667, 0.8333, 0.177], ["C", 0.5, 1.0, 0.177], ["C", 0.6667, 0.3333, 0.177], ["C", 0.8333, 0.6667, 0.177], ["C", 0.8333, 0.1667, 0.177], ["Si", 1.0, 0.5, 0.218], ["Si", 0.1667, 0.8333, 0.218], ["Si", 0.0, 0.0, 0.218], ["Si", 0.1667, 0.3333, 0.218], ["Si", 0.3333, 0.6667, 0.218], ["Si", 0.3333, 0.1667, 0.218], ["Si", 0.5, 0.5, 0.218], ["Si", 0.6667, 0.8333, 0.218], ["Si", 0.5, 1.0, 0.218], ["Si", 0.6667, 0.3333, 0.218], ["Si", 0.8333, 0.6667, 0.218], ["Si", 0.8333, 0.1667, 0.218], ["C", 0.1667, 0.6667, 0.2317], ["C", 0.3333, 0.0, 0.2317], ["C", 0.1667, 0.1667, 0.2317], ["C", 0.3333, 0.5, 0.2317], ["C", 0.5, 0.8333, 0.2317], ["C", 0.5, 0.3333, 0.2317], ["C", 0.6667, 0.6667, 0.2317], ["C", 0.8333, 0.0, 0.2317], ["C", 0.6667, 0.1667, 0.2317], ["C", 0.8333, 0.5, 0.2317], ["C", 0.0, 0.8333, 0.2317], ["C", 0.0, 0.3333, 0.2317], ["H", 0.1667, 0.6667, 0.2548], ["H", 0.3333, 0.0, 0.2548], ["H", 0.1667, 0.1667, 0.2548], ["H", 0.3333, 0.5, 0.2548], ["H", 0.5, 0.8333, 0.2548], ["H", 0.5, 0.3333, 0.2548], ["H", 0.6667, 0.6667, 0.2548], ["H", 0.8333, 0.0, 0.2548], ["H", 0.6667, 0.1667, 0.2548], ["H", 0.8333, 0.5, 0.2548], ["H", 0.0, 0.8333, 0.2548], ["H", 0.0, 0.3333, 0.2548], ["O", 0.1298, 0.9054, 0.8544], ["O", 0.4145, 0.037, 0.8167], ["La", 0.5993, 0.2476, 0.8652], ["La", 0.1179, 0.0419, 0.7285], ["O", 0.4383, 0.5309, 0.6701], ["La", 0.8637, 0.4182, 0.7972], ["O", 0.5058, 0.4919, 0.9611], ["O", 0.6212, 0.4356, 0.8995], ["O", 0.6956, 0.8456, 0.69], ["O", 0.2987, 0.797, 0.9122], ["O", 0.2715, 0.3111, 0.7564], ["Y", 0.9998, 0.323, 0.717], ["O", 0.7939, 0.1981, 0.6915], ["O", 0.8254, 0.1782, 0.6302], ["Y", 0.6638, 0.671, 0.6605], ["O", 0.0289, 0.508, 0.9648], ["O", 0.513, 0.0036, 0.6285], ["O", 0.6593, 0.341, 0.6284], ["O", 0.6617, 0.8314, 0.6289], ["O", 0.5955, 0.0395, 0.8835], ["Y", 0.6368, 0.1693, 0.7264], ["La", 0.7193, 0.709, 0.9307], ["O", 0.165, 0.3351, 0.9618], ["La", 0.0161, 0.722, 0.6672], ["La", 0.5442, 0.9117, 0.9327], ["O", 0.1433, 0.6354, 0.8521], ["O", 0.2599, 0.4353, 0.8645], ["O", 0.704, 0.6901, 0.8494], ["La", 0.7281, 0.9366, 0.8618], ["O", 0.0182, 0.484, 0.6852], ["Y", 0.4809, 0.2962, 0.9379], ["O", 0.4986, 0.6583, 0.9047], ["O", 0.3382, 0.6792, 0.6275], ["O", 0.677, 0.3396, 0.9621], ["O", 0.8307, 0.6742, 0.6289], ["Y", 0.8264, 0.3635, 0.6574], ["Y", 0.3453, 0.8196, 0.7255], ["O", 0.7708, 0.5585, 0.6849], ["O", 0.7385, 0.8878, 0.791], ["O", 0.9313, 0.1054, 0.7433], ["Y", 0.6711, 0.9976, 0.6621], ["O", 0.3524, 0.1318, 0.8983], ["La", 0.9582, 0.1364, 0.7944], ["La", 0.4212, 0.2819, 0.7912], ["O", 0.4899, 0.816, 0.8395], ["O", 0.1629, 0.0981, 0.8054], ["La", 0.1988, 0.1503, 0.8562], ["Y", 0.0224, 0.38, 0.863], ["La", 0.9277, 0.6715, 0.8593], ["Y", 0.3037, 0.6054, 0.829], ["Y", 0.1506, 0.1653, 0.6539], ["O", 0.2457, 0.93, 0.7486], ["Y", 0.2373, 0.5541, 0.6645], ["Y", 0.5028, 0.5183, 0.8701], ["La", 0.2483, 0.5537, 0.9281], ["O", 0.8151, 0.1579, 0.9643], ["Y", 0.6852, 0.6609, 0.8003], ["O", 0.9859, 0.9983, 0.6289], ["La", 0.4119, 0.4237, 0.7137], ["O", 0.5662, 0.9551, 0.7479], ["O", 0.32, 0.7341, 0.786], ["O", 0.4923, 0.0235, 0.9655], ["O", 0.1698, 0.8162, 0.9671], ["O", 0.9113, 0.8167, 0.7322], ["O", 0.6, 0.6278, 0.7471], ["O", 0.1019, 0.4155, 0.801], ["O", 0.3298, 0.1628, 0.6297], ["O", 0.36, 0.6907, 0.9651], ["La", 0.9654, 0.1562, 0.9337], ["O", 0.164, 0.9972, 0.6817], ["O", 0.8406, 0.6495, 0.9647], ["O", 0.2466, 0.7674, 0.6815], ["O", 0.5454, 0.3113, 0.7286], ["O", 0.9868, 0.3842, 0.9084], ["O", 0.4448, 0.3129, 0.8437], ["O", 0.3075, 0.1419, 0.9639], ["O", 0.1582, 0.2705, 0.6955], ["O", 0.8352, 0.4101, 0.8502], ["O", 0.1737, 0.3554, 0.6295], ["O", 0.2755, 0.5713, 0.7242], ["La", 0.7755, 0.5537, 0.735], ["Y", 0.7331, 0.8709, 0.7376], ["O", 0.7512, 0.1631, 0.8049], ["O", 0.169, 0.8419, 0.6279], ["O", 0.4413, 0.5288, 0.8052], ["Y", 0.347, 0.9888, 0.6587], ["La", 0.3387, 0.8895, 0.8674], ["La", 0.1731, 0.8731, 0.7975], ["O", 0.9686, 0.1519, 0.8521], ["O", 0.0045, 0.5192, 0.6289], ["O", 0.8023, 0.9421, 0.9075], ["O", 0.8504, 0.3668, 0.7455], ["La", 0.1562, 0.9222, 0.9307], ["O", 0.9372, 0.6952, 0.9095], ["O", 0.9979, 0.9886, 0.9625], ["O", 0.6652, 0.4465, 0.7867], ["Y", 0.2914, 0.521, 0.7689], ["Y", 0.8741, 0.4936, 0.9355], ["Y", 0.5497, 0.9472, 0.7967], ["O", 0.9247, 0.6846, 0.8048], ["O", 0.5015, 0.0117, 0.6924], ["O", 0.6691, 0.8364, 0.9647]]}, "structure_after_r2scan": {"lattice_angstrom": [[9.228, 5.328, 0.0], [-9.228, 5.328, 0.0], [0.0, 0.0, 46.195]], "sites_fractional": [["Si", 0.002, 0.5059, 0.5937], ["Si", 0.1668, 0.8356, 0.5927], ["Si", 0.9927, 0.9963, 0.5938], ["Si", 0.1654, 0.3373, 0.5946], ["Si", 0.3349, 0.6736, 0.5936], ["Si", 0.3309, 0.1651, 0.5946], ["Si", 0.4979, 0.5005, 0.5856], ["Si", 0.664, 0.8356, 0.5935], ["Si", 0.504, 0.0025, 0.5933], ["Si", 0.6673, 0.3358, 0.5943], ["Si", 0.8352, 0.6676, 0.5937], ["Si", 0.8326, 0.1694, 0.5942], ["C", 0.1673, 0.6693, 0.5793], ["C", 0.3356, 0.0028, 0.58], ["C", 0.1647, 0.1677, 0.5812], ["C", 0.3318, 0.5026, 0.5798], ["C", 0.5006, 0.8357, 0.5791], ["C", 0.4979, 0.3326, 0.5803], ["C", 0.6668, 0.6683, 0.58], ["C", 0.8304, 0.0015, 0.5799], ["C", 0.6676, 0.1702, 0.5797], ["C", 0.8331, 0.5015, 0.5798], ["C", 0.9989, 0.8341, 0.5794], ["C", 0.0001, 0.3364, 0.5806], ["Si", 0.1666, 0.6673, 0.5389], ["Si", 0.3336, 0.0003, 0.5391], ["Si", 0.1657, 0.1663, 0.5396], ["Si", 0.3322, 0.5002, 0.5381], ["Si", 0.5001, 0.8343, 0.5388], ["Si", 0.4995, 0.3322, 0.5383], ["Si", 0.6673, 0.6675, 0.5381], ["Si", 0.8325, 0.0007, 0.5391], ["Si", 0.6674, 0.1673, 0.5391], ["Si", 0.834, 0.5001, 0.5391], ["Si", 1.0, 0.8332, 0.5389], ["Si", 0.9995, 0.3333, 0.5394], ["C", 0.1667, 0.5, 0.5252], ["C", 0.3333, 0.8333, 0.5252], ["C", 0.1667, 1.0, 0.5252], ["C", 0.3333, 0.3333, 0.5252], ["C", 0.5, 0.6667, 0.5252], ["C", 0.5, 0.1667, 0.5252], ["C", 0.6667, 0.5, 0.5252], ["C", 0.8333, 0.8333, 0.5252], ["C", 0.6667, 1.0, 0.5252], ["C", 0.8333, 0.3333, 0.5252], ["C", 0.0, 0.6667, 0.5252], ["C", 0.0, 0.1667, 0.5252], ["Si", 0.1667, 0.5, 0.4842], ["Si", 0.3333, 0.8333, 0.4842], ["Si", 0.1667, 1.0, 0.4842], ["Si", 0.3333, 0.3333, 0.4842], ["Si", 0.5, 0.6667, 0.4842], ["Si", 0.5, 0.1667, 0.4842], ["Si", 0.6667, 0.5, 0.4842], ["Si", 0.8333, 0.8333, 0.4842], ["Si", 0.6667, 1.0, 0.4842], ["Si", 0.8333, 0.3333, 0.4842], ["Si", 0.0, 0.6667, 0.4842], ["Si", 0.0, 0.1667, 0.4842], ["C", 0.1667, 0.6667, 0.4706], ["C", 0.3333, 0.0, 0.4706], ["C", 0.1667, 0.1667, 0.4706], ["C", 0.3333, 0.5, 0.4706], ["C", 0.5, 0.8333, 0.4706], ["C", 0.5, 0.3333, 0.4706], ["C", 0.6667, 0.6667, 0.4706], ["C", 0.8333, 0.0, 0.4706], ["C", 0.6667, 0.1667, 0.4706], ["C", 0.8333, 0.5, 0.4706], ["C", 0.0, 0.8333, 0.4706], ["C", 0.0, 0.3333, 0.4706], ["Si", 0.1667, 0.6667, 0.4297], ["Si", 0.3333, 0.0, 0.4297], ["Si", 0.1667, 0.1667, 0.4297], ["Si", 0.3333, 0.5, 0.4297], ["Si", 0.5, 0.8333, 0.4297], ["Si", 0.5, 0.3333, 0.4297], ["Si", 0.6667, 0.6667, 0.4297], ["Si", 0.8333, 0.0, 0.4297], ["Si", 0.6667, 0.1667, 0.4297], ["Si", 0.8333, 0.5, 0.4297], ["Si", 0.0, 0.8333, 0.4297], ["Si", 0.0, 0.3333, 0.4297], ["C", 1.0, 0.5, 0.4162], ["C", 0.1667, 0.8333, 0.4162], ["C", 0.0, 0.0, 0.4162], ["C", 0.1667, 0.3333, 0.4162], ["C", 0.3333, 0.6667, 0.4162], ["C", 0.3333, 0.1667, 0.4162], ["C", 0.5, 0.5, 0.4162], ["C", 0.6667, 0.8333, 0.4162], ["C", 0.5, 1.0, 0.4162], ["C", 0.6667, 0.3333, 0.4162], ["C", 0.8333, 0.6667, 0.4162], ["C", 0.8333, 0.1667, 0.4162], ["Si", 1.0, 0.5, 0.3752], ["Si", 0.1667, 0.8333, 0.3752], ["Si", 0.0, 0.0, 0.3752], ["Si", 0.1667, 0.3333, 0.3752], ["Si", 0.3333, 0.6667, 0.3752], ["Si", 0.3333, 0.1667, 0.3752], ["Si", 0.5, 0.5, 0.3752], ["Si", 0.6667, 0.8333, 0.3752], ["Si", 0.5, 1.0, 0.3752], ["Si", 0.6667, 0.3333, 0.3752], ["Si", 0.8333, 0.6667, 0.3752], ["Si", 0.8333, 0.1667, 0.3752], ["C", 0.1667, 0.6667, 0.3616], ["C", 0.3333, 0.0, 0.3616], ["C", 0.1667, 0.1667, 0.3616], ["C", 0.3333, 0.5, 0.3616], ["C", 0.5, 0.8333, 0.3616], ["C", 0.5, 0.3333, 0.3616], ["C", 0.6667, 0.6667, 0.3616], ["C", 0.8333, 0.0, 0.3616], ["C", 0.6667, 0.1667, 0.3616], ["C", 0.8333, 0.5, 0.3616], ["C", 0.0, 0.8333, 0.3616], ["C", 0.0, 0.3333, 0.3616], ["H", 0.1667, 0.6667, 0.3384], ["H", 0.3333, 0.0, 0.3384], ["H", 0.1667, 0.1667, 0.3384], ["H", 0.3333, 0.5, 0.3384], ["H", 0.5, 0.8333, 0.3384], ["H", 0.5, 0.3333, 0.3384], ["H", 0.6667, 0.6667, 0.3384], ["H", 0.8333, 0.0, 0.3384], ["H", 0.6667, 0.1667, 0.3384], ["H", 0.8333, 0.5, 0.3384], ["H", 0.0, 0.8333, 0.3384], ["H", 0.0, 0.3333, 0.3384], ["Si", 0.0074, 0.5, 0.0006], ["Si", 0.1668, 0.8278, 0.0021], ["Si", 0.9992, 0.9951, 0.9988], ["Si", 0.167, 0.3318, 0.9981], ["Si", 0.3383, 0.6705, 0.0005], ["Si", 0.3257, 0.1572, 0.0], ["Si", 0.5, 0.4983, 0.9982], ["Si", 0.6669, 0.8324, 0.0003], ["Si", 0.4975, 0.0027, 0.0007], ["Si", 0.6679, 0.3315, 0.9991], ["Si", 0.8349, 0.6617, 0.0003], ["Si", 0.8293, 0.1641, 0.0003], ["C", 0.17, 0.6642, 0.0149], ["C", 0.3308, 0.9972, 0.0148], ["C", 0.1639, 0.1645, 0.0128], ["C", 0.3341, 0.4989, 0.0123], ["C", 0.5027, 0.8365, 0.0139], ["C", 0.4981, 0.3295, 0.0118], ["C", 0.6667, 0.6638, 0.0128], ["C", 0.8342, 0.9987, 0.0131], ["C", 0.666, 0.167, 0.0138], ["C", 0.8356, 0.4962, 0.0133], ["C", 0.9991, 0.8305, 0.0137], ["C", 0.0003, 0.3299, 0.013], ["Si", 0.1673, 0.666, 0.055], ["Si", 0.3329, 0.9997, 0.055], ["Si", 0.1657, 0.1663, 0.054], ["Si", 0.3333, 0.4994, 0.0538], ["Si", 0.5005, 0.8341, 0.0545], ["Si", 0.4996, 0.3326, 0.0537], ["Si", 0.6663, 0.6659, 0.0541], ["Si", 0.8338, 0.9999, 0.0542], ["Si", 0.6666, 0.1671, 0.0545], ["Si", 0.8336, 0.4989, 0.0543], ["Si", 0.9995, 0.8331, 0.0544], ["Si", 0.0003, 0.3326, 0.0541], ["C", 0.1667, 0.5, 0.068], ["C", 0.3333, 0.8333, 0.068], ["C", 0.1667, 1.0, 0.068], ["C", 0.3333, 0.3333, 0.068], ["C", 0.5, 0.6667, 0.068], ["C", 0.5, 0.1667, 0.068], ["C", 0.6667, 0.5, 0.068], ["C", 0.8333, 0.8333, 0.068], ["C", 0.6667, 1.0, 0.068], ["C", 0.8333, 0.3333, 0.068], ["C", 0.0, 0.6667, 0.068], ["C", 0.0, 0.1667, 0.068], ["Si", 0.1667, 0.5, 0.109], ["Si", 0.3333, 0.8333, 0.109], ["Si", 0.1667, 1.0, 0.109], ["Si", 0.3333, 0.3333, 0.109], ["Si", 0.5, 0.6667, 0.109], ["Si", 0.5, 0.1667, 0.109], ["Si", 0.6667, 0.5, 0.109], ["Si", 0.8333, 0.8333, 0.109], ["Si", 0.6667, 1.0, 0.109], ["Si", 0.8333, 0.3333, 0.109], ["Si", 0.0, 0.6667, 0.109], ["Si", 0.0, 0.1667, 0.109], ["C", 0.1667, 0.6667, 0.1227], ["C", 0.3333, 0.0, 0.1227], ["C", 0.1667, 0.1667, 0.1227], ["C", 0.3333, 0.5, 0.1227], ["C", 0.5, 0.8333, 0.1227], ["C", 0.5, 0.3333, 0.1227], ["C", 0.6667, 0.6667, 0.1227], ["C", 0.8333, 0.0, 0.1227], ["C", 0.6667, 0.1667, 0.1227], ["C", 0.8333, 0.5, 0.1227], ["C", 0.0, 0.8333, 0.1227], ["C", 0.0, 0.3333, 0.1227], ["Si", 0.1667, 0.6667, 0.1635], ["Si", 0.3333, 0.0, 0.1635], ["Si", 0.1667, 0.1667, 0.1635], ["Si", 0.3333, 0.5, 0.1635], ["Si", 0.5, 0.8333, 0.1635], ["Si", 0.5, 0.3333, 0.1635], ["Si", 0.6667, 0.6667, 0.1635], ["Si", 0.8333, 0.0, 0.1635], ["Si", 0.6667, 0.1667, 0.1635], ["Si", 0.8333, 0.5, 0.1635], ["Si", 0.0, 0.8333, 0.1635], ["Si", 0.0, 0.3333, 0.1635], ["C", 1.0, 0.5, 0.177], ["C", 0.1667, 0.8333, 0.177], ["C", 0.0, 0.0, 0.177], ["C", 0.1667, 0.3333, 0.177], ["C", 0.3333, 0.6667, 0.177], ["C", 0.3333, 0.1667, 0.177], ["C", 0.5, 0.5, 0.177], ["C", 0.6667, 0.8333, 0.177], ["C", 0.5, 1.0, 0.177], ["C", 0.6667, 0.3333, 0.177], ["C", 0.8333, 0.6667, 0.177], ["C", 0.8333, 0.1667, 0.177], ["Si", 1.0, 0.5, 0.218], ["Si", 0.1667, 0.8333, 0.218], ["Si", 0.0, 0.0, 0.218], ["Si", 0.1667, 0.3333, 0.218], ["Si", 0.3333, 0.6667, 0.218], ["Si", 0.3333, 0.1667, 0.218], ["Si", 0.5, 0.5, 0.218], ["Si", 0.6667, 0.8333, 0.218], ["Si", 0.5, 1.0, 0.218], ["Si", 0.6667, 0.3333, 0.218], ["Si", 0.8333, 0.6667, 0.218], ["Si", 0.8333, 0.1667, 0.218], ["C", 0.1667, 0.6667, 0.2317], ["C", 0.3333, 0.0, 0.2317], ["C", 0.1667, 0.1667, 0.2317], ["C", 0.3333, 0.5, 0.2317], ["C", 0.5, 0.8333, 0.2317], ["C", 0.5, 0.3333, 0.2317], ["C", 0.6667, 0.6667, 0.2317], ["C", 0.8333, 0.0, 0.2317], ["C", 0.6667, 0.1667, 0.2317], ["C", 0.8333, 0.5, 0.2317], ["C", 0.0, 0.8333, 0.2317], ["C", 0.0, 0.3333, 0.2317], ["H", 0.1667, 0.6667, 0.2548], ["H", 0.3333, 0.0, 0.2548], ["H", 0.1667, 0.1667, 0.2548], ["H", 0.3333, 0.5, 0.2548], ["H", 0.5, 0.8333, 0.2548], ["H", 0.5, 0.3333, 0.2548], ["H", 0.6667, 0.6667, 0.2548], ["H", 0.8333, 0.0, 0.2548], ["H", 0.6667, 0.1667, 0.2548], ["H", 0.8333, 0.5, 0.2548], ["H", 0.0, 0.8333, 0.2548], ["H", 0.0, 0.3333, 0.2548], ["O", 0.1266, 0.8929, 0.8552], ["O", 0.3971, 0.0029, 0.8155], ["La", 0.5893, 0.2391, 0.8688], ["La", 0.1161, 0.0318, 0.7289], ["O", 0.445, 0.5276, 0.6691], ["La", 0.8508, 0.3955, 0.7985], ["O", 0.5034, 0.494, 0.9621], ["O", 0.6178, 0.4349, 0.9005], ["O", 0.7129, 0.8494, 0.6896], ["O", 0.2921, 0.7931, 0.9118], ["O", 0.2954, 0.3222, 0.7534], ["Y", 0.0136, 0.3264, 0.7179], ["O", 0.8028, 0.1906, 0.6917], ["O", 0.8286, 0.173, 0.63], ["Y", 0.6693, 0.6717, 0.6599], ["O", 0.0264, 0.5059, 0.9651], ["O", 0.5153, 0.002, 0.6286], ["O", 0.6624, 0.3375, 0.6291], ["O", 0.6605, 0.8281, 0.6287], ["O", 0.5833, 0.0242, 0.8826], ["Y", 0.6479, 0.1537, 0.7266], ["La", 0.713, 0.7002, 0.9307], ["O", 0.1644, 0.3324, 0.9619], ["La", 0.0147, 0.71, 0.6655], ["La", 0.5369, 0.9025, 0.9328], ["O", 0.1404, 0.6172, 0.8513], ["O", 0.2515, 0.4136, 0.8639], ["O", 0.7059, 0.6804, 0.8504], ["La", 0.7187, 0.9206, 0.8621], ["O", 0.017, 0.4794, 0.6858], ["Y", 0.473, 0.3007, 0.939], ["O", 0.4892, 0.6467, 0.9044], ["O", 0.3387, 0.6763, 0.628], ["O", 0.6704, 0.3373, 0.9626], ["O", 0.831, 0.6698, 0.6288], ["Y", 0.8304, 0.3516, 0.6569], ["Y", 0.3429, 0.8147, 0.7237], ["O", 0.7697, 0.5618, 0.6856], ["O", 0.7329, 0.8696, 0.7911], ["O", 0.9331, 0.0981, 0.7437], ["Y", 0.6753, 0.9931, 0.6613], ["O", 0.3418, 0.1422, 0.8997], ["La", 0.9479, 0.1192, 0.7953], ["La", 0.417, 0.2723, 0.7908], ["O", 0.4766, 0.7826, 0.8381], ["O", 0.1568, 0.084, 0.8031], ["La", 0.1951, 0.138, 0.8565], ["Y", 0.0139, 0.3598, 0.8621], ["La", 0.9266, 0.6564, 0.8606], ["Y", 0.279, 0.5686, 0.8234], ["Y", 0.1425, 0.153, 0.653], ["O", 0.2482, 0.9252, 0.7483], ["Y", 0.2415, 0.5488, 0.6648], ["Y", 0.493, 0.5124, 0.869], ["La", 0.2376, 0.5466, 0.9289], ["O", 0.8161, 0.1596, 0.9646], ["Y", 0.6962, 0.6517, 0.8021], ["O", 0.9783, 0.9884, 0.6287], ["La", 0.4141, 0.3854, 0.707], ["O", 0.5632, 0.9315, 0.7472], ["O", 0.3177, 0.7051, 0.7826], ["O", 0.4928, 0.0184, 0.9657], ["O", 0.1668, 0.8144, 0.9675], ["O", 0.9138, 0.8061, 0.7382], ["O", 0.594, 0.6177, 0.7441], ["O", 0.0612, 0.3735, 0.8102], ["O", 0.3294, 0.1606, 0.6303], ["O", 0.355, 0.686, 0.9653], ["La", 0.9602, 0.1492, 0.934], ["O", 0.1653, 0.9921, 0.6821], ["O", 0.8358, 0.646, 0.9651], ["O", 0.2464, 0.7628, 0.6805], ["O", 0.5582, 0.2961, 0.7256], ["O", 0.9852, 0.3801, 0.9086], ["O", 0.4431, 0.3006, 0.8432], ["O", 0.3086, 0.1389, 0.9646], ["O", 0.1581, 0.2591, 0.6949], ["O", 0.8238, 0.3927, 0.8516], ["O", 0.1731, 0.3496, 0.63], ["O", 0.2818, 0.5685, 0.7195], ["La", 0.7771, 0.5395, 0.7346], ["Y", 0.739, 0.8636, 0.737], ["O", 0.7351, 0.1401, 0.8045], ["O", 0.1694, 0.841, 0.6277], ["O", 0.4471, 0.5173, 0.8048], ["Y", 0.3479, 0.9825, 0.6582], ["La", 0.3319, 0.859, 0.8649], ["La", 0.1613, 0.8613, 0.7965], ["O", 0.9601, 0.1269, 0.8541], ["O", 0.0046, 0.5155, 0.6292], ["O", 0.788, 0.9325, 0.9082], ["O", 0.856, 0.3581, 0.7463], ["La", 0.159, 0.9191, 0.9306], ["O", 0.9349, 0.6889, 0.9102], ["O", 0.9985, 0.9893, 0.9627], ["O", 0.6605, 0.4359, 0.7852], ["Y", 0.3775, 0.5567, 0.76], ["Y", 0.8689, 0.487, 0.9364], ["Y", 0.5385, 0.9224, 0.7964], ["O", 0.9196, 0.6671, 0.8067], ["O", 0.5051, 0.0024, 0.6922], ["O", 0.666, 0.8314, 0.9648]]}, "definitions": "The barrier for holes is the channel's valence edge less the insulator's, and that for electrons is the insulator's conduction edge less the channel's. By our own rule, the glass's valence edge passes over one filled level for every 20 anions, which in oxides usually puts it 0.2 to 0.7 eV under the highest, and with nitrogen can put it further. Its conduction edge passes over up to as many empty levels that are spread over fewer than ten atoms.", "notes_on_the_results": {"caveats": ["Half or more of this design's stacks partly crystallised, so its mean barriers aren't those of a wholly amorphous insulator."]}, "run_times": ["r²SCAN and HSE06 on the channel's crystal (8 atoms): 8 s on 16 vCPUs (Intel Xeon).", "melt, quench and vibrations of the glass with PET-MAD, 6 runs (95 atoms): 1,310 to 1,797 s each on 4 vCPUs (AMD EPYC).", "r²SCAN relaxation of the glass in the DFT code, 6 runs (95 atoms): 314 to 618 s each on 16 vCPUs (AMD EPYC, Intel Xeon).", "levels of the glass in the DFT code, once with HSE06 and twice with dielectric-dependent PBE0, 6 runs (95 atoms): 247 to 301 s each on 16 vCPUs (AMD EPYC).", "melt and quench of the insulator on the channel with PET-MAD, 10 runs (270 atoms): 1,211 to 9,970 s each on 16 vCPUs (AMD EPYC).", "r²SCAN relaxation of the stack in the DFT code, 10 runs (366 atoms): 231 to 517 s each on 16 vCPUs (AMD EPYC, Intel Xeon)."]}